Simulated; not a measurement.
{"formula": "Mn2Ga2S5", "space_group": "P-3m1", "property": "effective masses", "method": {"name": "r²SCAN+rVV10 without spin–orbit coupling or phonons, as the bare bands' conductivity masses, averaged over each edge's carriers at 300 K", "program": "The DFT code and BoltzTraP2 26.3.1", "known_error": "We have no test on magnets, whose masses depend strongly on the functional."}, "notes": ["A carrier's mass is the harmonic mean over directions.", "The distance to the next band is the least at one k-point, among the states within 0.1 eV of the edge.", "The masses are averaged over magnetic domains.", "The moments are held in their order, which a real crystal may have lost at 300 K. Another order, even of nearly the same energy, can halve or double a heavy mass.", "Values are capped at 50 mₑ. A heavier mass is only rough, and the interpolation's noise can make it far too light.", "The remaining notes are on the crystal's structure and ground state.", "Without a U, the gap in r²SCAN+rVV10 of a compound with moments on an open d shell can be several times too narrow.", "r²SCAN+rVV10 can choose the wrong magnetic order, or give one to a crystal that really has none."], "caution": "Some of these results are doubtful; see the notes after them.", "values": {"electron_mass_mₑ": 0.27, "electron_masses_by_direction_mₑ": {"in the ab plane": 0.22, "along c": 0.52}, "electron_density_of_states_mass_mₑ": 0.28, "effective_density_of_conduction_states_at_300_K_per_cm3": 3.7e+18, "distance_to_the_next_conduction_band_of_its_spin_eV": 0.27, "hole_mass_mₑ": 1.0, "hole_masses_by_direction_mₑ": {"in the ab plane": 0.69, "along c": "over 50"}, "hole_density_of_states_mass_mₑ": 1.8, "effective_density_of_valence_states_at_300_K_per_cm3": 6.3e+19, "distance_to_the_next_valence_band_of_its_spin_eV": 0.34}, "structure": {"cell": {"a": 3.671, "c": 15.216}, "sites": [["Mn", "2d", "1/3", "2/3", 0.0985], ["Ga", "2d", "1/3", "2/3", 0.6698], ["S", "1a", 0, 0, 0], ["S", "2d", "1/3", "2/3", 0.3958], ["S", "2d", "1/3", "2/3", 0.8136]], "relaxed_in": "r²SCAN+rVV10", "starting_structure": "a calculated one from the Materials Project"}, "ground_state": {"method": "r²SCAN+rVV10", "program": "dft", "energy_above_hull_meV_per_atom": 14, "magnetic_order": "antiferromagnetic"}, "notes_on_the_results": {"notes": ["Holes: 0.69 mₑ in the ab plane and 1300 along c, with a harmonic mean of 1.03. Their density-of-states mass, with all bands and valleys, is 1.84 mₑ. At the edge's own wavevector, the next band of its spin lies 0.46 eV lower. Among the states within 0.1 eV of the edge, that vertical distance falls to about 0.34 eV.", "The gap of these bands, 0.79 eV, is well under HSE06's, 1.54, so a light band's mass is probably too light.", "The magnetic cell is twice as large as the crystal's primitive cell. That folds the bands, so the next band can be the same one, brought from another wavevector.", "The remaining notes are on the crystal's structure and ground state.", "In its magnetic order, a distortion shifts atoms by up to 0.03 Å, which is averaged out in the structure that is given."]}, "run_times": {"this_property": ["r²SCAN+rVV10 single point with band energies, 6 runs (18 atoms, 100 k-points, spin-polarised): from 11 s (bands at 1 k-point) to 96 s (bands at 253 k-points) on 16 vCPUs, summing to 5.0 min.", "BoltzTraP2, band interpolation and Boltzmann transport (18 atoms, 14 bands, 561 irreducible k-points): 10 s on 4 vCPUs (AMD EPYC).", "Together these used 81 vCPU-minutes."]}}